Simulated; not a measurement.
{"subject": "A step of wet etching: the Si–O bond of Si(OSiH₃)₂F–OSiH₃, attacked in water by HO₂⁻, keeping its O–O bond, with 3 further water molecules", "context": "The cluster is a free molecule that stands for one site of SiO₂, with no lattice to hold it. The etchant is met in the SC-1 clean. Clusters and etchants are crossed systematically, so this needn't be a workable etch, and one step's rate isn't a film's etch rate.", "cluster_smiles": "F[Si:1](O[SiH3])(O[SiH3])[O:2][SiH3]", "etchant_smiles": "[O-:3]O", "numbered_atoms": "1 is the centre, 2 leaves it, and 3 or an atom like it attacks. Protons on N, O, S and halogens are free to move, so the names are of the starting forms.", "total_charge": -1, "method": {"search": "A learned potential (OrbMol-v2), with a correction for the solvent that we fitted to DFT, searched at random for the complexes, intermediates and saddles, with protons passing directly or by way of the other molecules. It kept only paths on which the named etchant breaks the named bond, though a water may bind the centre too, and which leave the cluster's other bonds whole. So an attack by another of the molecules, on another bond or on a capping group may be faster. Most of that search ran on a quicker network that we taught to copy the potential, which then refined the lowest. All structures are closed shells, so no path by way of radicals, or of the solid's own electrons and holes, was searched.", "structures_and_vibrations": "B3LYP-D4 in PySCF, in a C-PCM continuum of water with SMD's radii (but at least 2 Å for metals), then converged the lowest candidates, followed each saddle downhill to both its ends by relaxations in short steps, and gave the vibrations, by differences of its forces. Its basis is def2-SVP on H to F, and def2-TZVP on heavier atoms without the main groups' f functions, with diffuse functions on N, chalcogens and halogens. Every structure, vibration and energy here is from DFT or beyond. ", "energies": "Final energies are single points by PySCF, in the def2-TZVPD basis with density fitting, in SMD's continuum of water at 25 °C, with SMD18's radii for Br and I and at least 2 Å for each metal. Elements past Kr have def2's scalar-relativistic core potentials, and there is no other relativity, no spin–orbit coupling and no counterpoise correction. The second continuum is C-PCM, with 1.2 times the van der Waals radii (1.32 Å for H, and at least 2.4 Å for metals) and no surface tensions. The values in a vacuum are on the same structures. There most ions with two or more negative charges don't bind their last electrons, which only the basis holds in. CCSD(T) is a composite estimate of its basis limit in a vacuum, with ωB97M-V's solvation energy added: Hartree–Fock in quadruple zeta, MP2's correlation extrapolated from triple and quadruple zeta (both by PySCF), and Psi4's DLPNO-CCSD(T) less its local MP2 in triple zeta, with its normal cut-offs, but for a tight one on pairs and looser ones on triples. The bases are jun-cc-pV(n+d)Z for H, B to F and Al to Cl, cc-pwCVnZ for the d block, and aug-cc-pwCVnZ less its highest diffuse shell for the heavier p block, with core potentials from Cu on. The d block's outer cores and the heavier p block's d shells are correlated, and other cores are frozen. On 14 small reactions of ours, the local approximation was 0.014 eV (0.6% of their mean size) from canonical CCSD(T) on average, and at most 0.04 eV (3%), and bound every complex a little too weakly.", "charges_and_bond_orders": "Charges, Wiberg's bond orders (both in intrinsic atomic orbitals) and frontier levels are ωB97M-V's in SMD. Atoms are numbered by their lines in that point's own structure, and angles are in degrees.", "free_energies": "A free energy adds to each method's energy the zero-point and thermal terms of a rigid rotor and harmonic oscillator, with Grimme's free-rotor entropy for soft modes, at 1 mol/L. Each state is the lowest arrangement that was found for it, with no symmetry number or entropy of conformers, so values are for one bond. Changes of conformer and of hydrogen bonds, the moves of protons away from an intermediate's centre or within the reactants' and products' complexes, and a metal's uptake of water are all taken to be fast.", "barriers_and_rates": "The barrier is the largest rise in free energy along the path, from the separate reactants, their complex, or any intermediate that is reached before that rise's top. B3LYP-D4, with estimated thermal terms, judges which minima off the path are so reached. But where such a minimum seemed deep enough to raise the barrier, and its way in lay within about 30 kJ/mol of that top, ωB97M-V at 25 °C settles it for all methods. Every method's barrier is along the path that is lowest by ωB97M-V, which needn't be its own lowest. Rates are Eyring's, with no tunnelling or recrossing. The continuum is that of pure water at 25 °C at every temperature, which is a rough stand-in for a hot or concentrated bath, and its own entropy is counted in the energy. Bringing molecules together costs a gas's entropy here, so a barrier from the separate reactants probably grows too fast with temperature, by roughly 15 kJ/mol in 100 K, and these rates give no reliable activation energy. One sort of minimum off the path doesn't count towards the barrier: one with another of the molecules on its centre, if breaking the named bond from there was found to be clearly easier than returning to the path."}, "known_errors": "These calculations missed their check against measurements, in every method. On 31 measured rates of molecules in water, ωB97M-V's barriers are 13 kJ/mol (17%) off on average, which is over a hundredfold in rate. It orders 49 of 53 clearly different pairs of molecules' rates rightly, but its differences are about as far off as the measured ones are large. Against 19 etch rates of Si, Ge and their compounds, each taken as one site's barrier, it's 27 kJ/mol (30%) off, and orders only 16 of 21 clear pairs rightly, so it doesn't predict selectivities. Its 22 activation energies are 30 kJ/mol (51%) too low on average. No molecule tested an oxidation, fluoride's attack on Si, or any bond of Si or Ge but Si–O, and nothing tested HfO₂, ZrO₂, a low-k film or any III–V compound but AlN. For Si–O bonds, ωB97M-V's barriers are 13 kJ/mol (19%) too high on average for four methylsiloxanes with H₃O⁺ and OH⁻, but 30 (30%) too low against six etch rates of silica. In our own tests, three new searches in place of the one, with an earlier and less thorough way of following them up, moved 102 barriers by 4 kJ/mol (6%) on average, 13 of them by over 10, and by at most 26. Converging and vibrating the structures again in a triple-zeta basis on every atom moved 21 smaller cases' barriers by 1.2 kJ/mol (1.4%) on average, and by at most 4. The forces leave out the grid's response. Adding it, on a finer grid, moved 34 structures' free energies by 0.3 kJ/mol on average (0.4% of a typical barrier), and by at most 3.", "separate_reactants": {"about": "The zero of every level is the cluster alone at 1 mol/L, and the etchant together with its waters at 1 mol/L, each in the continuum. The etchant's waters are arranged as in a further search, for forms with fewer hydrogen bonds, whose softer vibrations lower the free energy. ", "cluster": {"centre": "Si2", "centre's_charge": 2.02, "centre's_neighbours": [{"atoms": "Si2–O7", "group": "O(Si), which leaves", "length_ang": 1.605, "bond_order": 0.75, "charge": -1.02, "hydrogen_bonds_accepted": 0}, {"atoms": "Si2–F1", "group": "F", "length_ang": 1.605, "bond_order": 0.63, "charge": -0.58, "hydrogen_bonds_accepted": 0, "angle_from_the_leaving_atom": 107}, {"atoms": "Si2–O3", "group": "O(Si)", "length_ang": 1.606, "bond_order": 0.75, "charge": -1.02, "hydrogen_bonds_accepted": 0, "angle_from_the_leaving_atom": 112}, {"atoms": "Si2–O5", "group": "O(Si)", "length_ang": 1.606, "bond_order": 0.75, "charge": -1.02, "hydrogen_bonds_accepted": 0, "angle_from_the_leaving_atom": 112}], "highest_filled_eV": -11.24, "lowest_empty_eV": 0.705}, "etchant_with_its_waters": {"molecules": "HO₂⁻ + 3 H₂O", "highest_filled_eV": -8.871, "imaginary_modes_counted_as_real_per_cm": ["54i"]}}, "mechanism": "associative: the centre takes a new group, and the bond breaks afterwards", "lowest_path_found": [{"point": "the reactants' complex", "molecules": "Si₄H₉O₃F + HO₂⁻ + 3 H₂O", "free_energy_at_25_C_kJ_per_mol": {"ωB97M-V": 34.5, "PBE0-D3(BJ)": 40.7, "r²SCAN-D4": 32.2, "LC-ωPBE-D3(BJ)": 42.0, "ωB97M-V in C-PCM": 36.0}, "energy_without_thermal_terms_by_ωB97M-V_kJ_per_mol": -47.0, "centre": "Si2", "centre's_charge": 1.99, "centre's_neighbours": [{"atoms": "Si2–O7", "group": "O(Si), which leaves", "length_ang": 1.608, "bond_order": 0.75, "charge": -1.01, "hydrogen_bonds_accepted": 0}, {"atoms": "Si2–F1", "group": "F", "length_ang": 1.615, "bond_order": 0.61, "charge": -0.59, "hydrogen_bonds_accepted": 0, "angle_from_the_leaving_atom": 104}, {"atoms": "Si2–O3", "group": "O(Si)", "length_ang": 1.608, "bond_order": 0.75, "charge": -1.01, "hydrogen_bonds_accepted": 0, "angle_from_the_leaving_atom": 114}, {"atoms": "Si2–O5", "group": "O(Si)", "length_ang": 1.609, "bond_order": 0.74, "charge": -1.01, "hydrogen_bonds_accepted": 0, "angle_from_the_leaving_atom": 114}]}, {"point": "saddle 1", "what": "Between the two ends of its descents, Si2–O9 forms.", "unstable_mode_per_cm": "55i", "that_mode_mostly_changes": ["Si2–O9"], "free_energy_at_25_C_kJ_per_mol": {"ωB97M-V": 40.1, "PBE0-D3(BJ)": 49.4, "r²SCAN-D4": 39.1, "LC-ωPBE-D3(BJ)": 49.3, "ωB97M-V in C-PCM": 37.3}, "energy_without_thermal_terms_by_ωB97M-V_kJ_per_mol": -48.4, "centre": "Si2", "centre's_charge": 1.97, "centre's_neighbours": [{"atoms": "Si2–O7", "group": "O(Si), which leaves", "length_ang": 1.616, "bond_order": 0.73, "charge": -1.01, "hydrogen_bonds_accepted": 0}, {"atoms": "Si2–F1", "group": "F", "length_ang": 1.636, "bond_order": 0.58, "charge": -0.61, "hydrogen_bonds_accepted": 0, "angle_from_the_leaving_atom": 101}, {"atoms": "Si2–O3", "group": "O(Si)", "length_ang": 1.608, "bond_order": 0.75, "charge": -1.01, "hydrogen_bonds_accepted": 0, "angle_from_the_leaving_atom": 116}, {"atoms": "Si2–O5", "group": "O(Si)", "length_ang": 1.625, "bond_order": 0.73, "charge": -1.01, "hydrogen_bonds_accepted": 0, "angle_from_the_leaving_atom": 117}, {"atoms": "Si2–O9", "group": "O(O)", "length_ang": 2.533, "bond_order": 0.13, "charge": -0.53, "hydrogen_bonds_accepted": 2, "angle_from_the_leaving_atom": 78}]}, {"point": "intermediate 1", "what": "an adduct", "molecules": "Si₄H₁₀O₅F⁻ + 3 H₂O", "free_energy_at_25_C_kJ_per_mol": {"ωB97M-V": -6.2, "PBE0-D3(BJ)": 4.3, "r²SCAN-D4": -6.2, "LC-ωPBE-D3(BJ)": 2.0, "ωB97M-V in C-PCM": -8.0}, "energy_without_thermal_terms_by_ωB97M-V_kJ_per_mol": -94.7, "centre": "Si2", "centre's_charge": 1.89, "centre's_neighbours": [{"atoms": "Si2–O7", "group": "O(Si), which leaves", "length_ang": 1.664, "bond_order": 0.68, "charge": -1.02, "hydrogen_bonds_accepted": 0}, {"atoms": "Si2–F1", "group": "F", "length_ang": 1.764, "bond_order": 0.44, "charge": -0.62, "hydrogen_bonds_accepted": 0, "angle_from_the_leaving_atom": 90}, {"atoms": "Si2–O3", "group": "O(Si)", "length_ang": 1.663, "bond_order": 0.68, "charge": -1.02, "hydrogen_bonds_accepted": 0, "angle_from_the_leaving_atom": 118}, {"atoms": "Si2–O5", "group": "O(Si)", "length_ang": 1.666, "bond_order": 0.67, "charge": -1.02, "hydrogen_bonds_accepted": 0, "angle_from_the_leaving_atom": 121}, {"atoms": "Si2–O9", "group": "O(O)", "length_ang": 1.788, "bond_order": 0.51, "charge": -0.54, "hydrogen_bonds_accepted": 1, "angle_from_the_leaving_atom": 93}]}, {"point": "saddle 2", "what": "Between the two ends of its descents, Si2–O7 breaks and H23 moves from O10 to O7.", "unstable_mode_per_cm": "84i", "that_mode_mostly_changes": ["Si2–O7"], "free_energy_at_25_C_kJ_per_mol": {"ωB97M-V": 61.4, "PBE0-D3(BJ)": 62.9, "r²SCAN-D4": 55.5, "LC-ωPBE-D3(BJ)": 67.8, "ωB97M-V in C-PCM": 57.2}, "energy_without_thermal_terms_by_ωB97M-V_kJ_per_mol": -26.9, "centre": "Si2", "centre's_charge": 1.95, "centre's_neighbours": [{"atoms": "Si2–O7", "group": "O(Si), which leaves", "length_ang": 2.549, "bond_order": 0.13, "charge": -1.01, "hydrogen_bonds_accepted": 2}, {"atoms": "Si2–F1", "group": "F", "length_ang": 1.627, "bond_order": 0.59, "charge": -0.6, "hydrogen_bonds_accepted": 0, "angle_from_the_leaving_atom": 175}, {"atoms": "Si2–O3", "group": "O(Si)", "length_ang": 1.611, "bond_order": 0.74, "charge": -1.0, "hydrogen_bonds_accepted": 0, "angle_from_the_leaving_atom": 81}, {"atoms": "Si2–O5", "group": "O(Si)", "length_ang": 1.619, "bond_order": 0.74, "charge": -1.0, "hydrogen_bonds_accepted": 1, "angle_from_the_leaving_atom": 79}, {"atoms": "Si2–O9", "group": "O(O)", "length_ang": 1.662, "bond_order": 0.73, "charge": -0.56, "hydrogen_bonds_accepted": 0, "angle_from_the_leaving_atom": 81}], "other_changing_bonds": [{"atoms": "O7–H23", "length_ang": 1.428, "bond_order": 0.23}, {"atoms": "O10–H23", "length_ang": 1.049, "bond_order": 0.61}]}, {"point": "the products' complex", "molecules": "Si₃H₈O₅F⁻ + SiH₄O + 2 H₂O", "free_energy_at_25_C_kJ_per_mol": {"ωB97M-V": 0.5, "PBE0-D3(BJ)": 9.7, "r²SCAN-D4": 1.6, "LC-ωPBE-D3(BJ)": 6.5, "ωB97M-V in C-PCM": -0.8}, "energy_without_thermal_terms_by_ωB97M-V_kJ_per_mol": -90.1, "centre": "Si2", "centre's_charge": 1.89, "centre's_neighbours": [{"atoms": "Si2–O7", "group": "OH(Si), which leaves", "length_ang": 3.659, "bond_order": 0, "charge": -0.9, "hydrogen_bonds_accepted": 1}, {"atoms": "Si2–F1", "group": "F", "length_ang": 1.726, "bond_order": 0.49, "charge": -0.63, "hydrogen_bonds_accepted": 0}, {"atoms": "Si2–O3", "group": "O(Si)", "length_ang": 1.657, "bond_order": 0.67, "charge": -1.02, "hydrogen_bonds_accepted": 0}, {"atoms": "Si2–O5", "group": "O(Si)", "length_ang": 1.661, "bond_order": 0.67, "charge": -1.02, "hydrogen_bonds_accepted": 0}, {"atoms": "Si2–O10", "group": "O(O)", "length_ang": 1.822, "bond_order": 0.46, "charge": -0.5, "hydrogen_bonds_accepted": 2}, {"atoms": "Si2–O13", "group": "OH", "length_ang": 1.672, "bond_order": 0.71, "charge": -0.9, "hydrogen_bonds_accepted": 0}]}], "barrier": {"at_25_C_kJ_per_mol": {"ωB97M-V": 67.6, "PBE0-D3(BJ)": 62.9, "r²SCAN-D4": 61.7, "LC-ωPBE-D3(BJ)": 67.8, "ωB97M-V in C-PCM": 65.2}, "range_over_the_methods_kJ_per_mol": 6.1, "that_range_as_percent_of_ωB97M-V's_barrier": 9, "by_ωB97M-V_it_runs": "from intermediate 1 to saddle 2", "its_parts_by_ωB97M-V_kJ_per_mol": {"energy_in_a_vacuum": 40.3, "the_continuum": 27.6, "zero_point_energy": -2.3, "thermal_enthalpy": -2.3, "minus_T_times_entropy": 4.3}, "the_same_rise_by_the_structures'_B3LYP-D4_kJ_per_mol": 55.6}, "rates": [{"celsius": 25, "barrier_by_ωB97M-V_kJ_per_mol": 67.6, "log10_of_the_rate_per_second_with_1_mol_per_L_of_etchant": {"ωB97M-V": 1.0, "PBE0-D3(BJ)": 1.8, "r²SCAN-D4": 2.0, "LC-ωPBE-D3(BJ)": 0.9, "ωB97M-V in C-PCM": 1.4}, "log10_of_the_dilute_rate_constant_from_the_separate_reactants_by_ωB97M-V_L_per_mol_s": 2.0}, {"celsius": 80, "barrier_by_ωB97M-V_kJ_per_mol": 74.8, "log10_of_the_rate_per_second_with_1_mol_per_L_of_etchant": {"ωB97M-V": 1.8, "PBE0-D3(BJ)": 1.6, "r²SCAN-D4": 2.7, "LC-ωPBE-D3(BJ)": 0.9, "ωB97M-V in C-PCM": 2.4}}], "other_minima": [{"point": "intermediate 2", "what": "an adduct", "molecules": "Si₄H₁₀O₄F⁻ + H₂O₂ + 2 H₂O", "free_energy_at_25_C_kJ_per_mol": {"ωB97M-V": -8.4, "PBE0-D3(BJ)": -2.0, "r²SCAN-D4": -8.6, "LC-ωPBE-D3(BJ)": -2.2, "ωB97M-V in C-PCM": -15.5}, "energy_without_thermal_terms_by_ωB97M-V_kJ_per_mol": -103.3, "centre": "Si2", "centre's_charge": 1.9, "centre's_neighbours": [{"atoms": "Si2–O7", "group": "O(Si), which leaves", "length_ang": 1.793, "bond_order": 0.5, "charge": -1.01, "hydrogen_bonds_accepted": 1}, {"atoms": "Si2–F1", "group": "F", "length_ang": 1.725, "bond_order": 0.48, "charge": -0.65, "hydrogen_bonds_accepted": 0, "angle_from_the_leaving_atom": 179}, {"atoms": "Si2–O3", "group": "O(Si)", "length_ang": 1.672, "bond_order": 0.67, "charge": -1.02, "hydrogen_bonds_accepted": 0, "angle_from_the_leaving_atom": 92}, {"atoms": "Si2–O5", "group": "O(Si)", "length_ang": 1.675, "bond_order": 0.65, "charge": -1.01, "hydrogen_bonds_accepted": 0, "angle_from_the_leaving_atom": 89}, {"atoms": "Si2–O13", "group": "OH", "length_ang": 1.678, "bond_order": 0.69, "charge": -0.88, "hydrogen_bonds_accepted": 1, "angle_from_the_leaving_atom": 92}]}], "ways_into_side_wells": [{"from": "the reactants' complex", "to": "intermediate 2", "point": "saddle 3", "what": "Between the two ends of its descents, Si2–O13 forms and H28 moves from O13 to O9.", "unstable_mode_per_cm": "138i", "that_mode_mostly_changes": ["Si2–O13"], "free_energy_at_25_C_kJ_per_mol": {"ωB97M-V": 50.0, "PBE0-D3(BJ)": 54.1, "r²SCAN-D4": 47.1, "LC-ωPBE-D3(BJ)": 53.2, "ωB97M-V in C-PCM": 52.4}, "energy_without_thermal_terms_by_ωB97M-V_kJ_per_mol": -27.0, "centre": "Si2", "centre's_charge": 1.94, "centre's_neighbours": [{"atoms": "Si2–O7", "group": "O(Si), which leaves", "length_ang": 1.624, "bond_order": 0.73, "charge": -1.01, "hydrogen_bonds_accepted": 0}, {"atoms": "Si2–F1", "group": "F", "length_ang": 1.661, "bond_order": 0.55, "charge": -0.63, "hydrogen_bonds_accepted": 0, "angle_from_the_leaving_atom": 96}, {"atoms": "Si2–O3", "group": "O(Si)", "length_ang": 1.637, "bond_order": 0.7, "charge": -1.01, "hydrogen_bonds_accepted": 0, "angle_from_the_leaving_atom": 117}, {"atoms": "Si2–O5", "group": "O(Si)", "length_ang": 1.63, "bond_order": 0.72, "charge": -1.01, "hydrogen_bonds_accepted": 0, "angle_from_the_leaving_atom": 120}, {"atoms": "Si2–O13", "group": "OH₂", "length_ang": 2.176, "bond_order": 0.26, "charge": -0.76, "hydrogen_bonds_accepted": 0, "angle_from_the_leaving_atom": 86}], "other_changing_bonds": [{"atoms": "O9–H28", "length_ang": 1.427, "bond_order": 0.26}, {"atoms": "O13–H28", "length_ang": 1.064, "bond_order": 0.59}]}], "net_reaction": {"about": "That bond's reaction with the neutral reagent, between separate molecules in the continuum with no explicit water, each at 1 mol/L but for water, which is pure. Against eight measured equilibria, ωB97M-V's net reactions are 28 kJ/mol (109%) too favourable for the four in which HF replaces a borate's OH, and 6 (47%) off on average for the rest.", "smiles": "F[Si](O[SiH3])(O[SiH3])O[SiH3] + OO >> OO[Si](F)(O[SiH3])O[SiH3] + O[SiH3]", "free_energy_at_25_C_kJ_per_mol": {"ωB97M-V": 34.8, "PBE0-D3(BJ)": 37.7, "r²SCAN-D4": 32.2, "LC-ωPBE-D3(BJ)": 40.5, "CCSD(T)": 36.0, "ωB97M-V in C-PCM": 35.1}, "energy_without_thermal_terms_by_ωB97M-V_kJ_per_mol": 36.2}, "other_saddles_or_held_points": {"about": "These are the structures' own B3LYP-D4 energies, with no thermal terms, above the reactants' complex. None is on the paths above.", "list": [{"between": ["intermediate 1", "an adduct"], "is_a_saddle": true, "energy_kJ_per_mol": -4.2, "changing_bonds_ang": ["Si–O 2.56"]}, {"between": ["the products' complex", "an adduct"], "is_a_saddle": true, "energy_kJ_per_mol": 13.3, "changing_bonds_ang": ["Si–O 2.38"]}, {"between": ["intermediate 2", "an adduct"], "is_a_saddle": true, "energy_kJ_per_mol": 30.7, "changing_bonds_ang": ["Si–O 1.91", "O–H 1.44", "O–H 1.20", "O–H 1.06", "O–H 1.22", "O–H 1.06", "O–H 1.43"]}, {"between": ["intermediate 2", "an adduct"], "is_a_saddle": true, "energy_kJ_per_mol": 30.9, "changing_bonds_ang": ["Si–O 1.90", "O–H 1.47", "O–H 1.47", "O–H 1.16", "O–H 1.05", "O–H 1.05", "O–H 1.26"]}, {"between": ["intermediate 2", "an adduct"], "is_a_saddle": true, "energy_kJ_per_mol": 31.5, "changing_bonds_ang": ["Si–O 1.90", "O–H 1.48", "O–H 1.47", "O–H 1.04", "O–H 1.16", "O–H 1.05", "O–H 1.27"]}, {"between": ["an adduct", "an adduct"], "is_a_saddle": true, "energy_kJ_per_mol": 32.4, "changing_bonds_ang": ["O–H 1.47", "O–H 1.24", "O–H 1.05", "O–H 1.18", "O–H 1.05", "O–H 1.46"]}, {"between": ["an adduct", "an adduct"], "is_a_saddle": true, "energy_kJ_per_mol": 32.8, "changing_bonds_ang": ["O–H 1.48", "O–H 1.18", "O–H 1.05", "O–H 1.25", "O–H 1.05", "O–H 1.48"]}]}, "starts_in_the_search": 8615, "doubts": ["Some of these results are doubtful; see the notes after them."], "series": ["Si–OSiH₃, with F or OSiH₃ on the centre, in which what changes is the number of OSiH₃ groups on the centre", "Si(OSiH₃)₂R–OSiH₃, in which what changes is the group R on the centre", "Si(OSiH₃)₂F–OSiH₃ with each etchant"], "structures_ang": {"the separate cluster": ["F -1.086 2.367 -0.563", "Si -0.433 0.937 -0.238", "O 0.934 1.213 0.558", "Si 2.558 0.988 0.772", "O -1.490 0.125 0.658", "Si -1.911 -0.629 2.069", "O -0.168 0.209 -1.644", "Si -0.313 -1.086 -2.662", "H 3.202 2.317 0.859", "H 2.765 0.236 2.030", "H 3.104 0.226 -0.376", "H -2.403 -1.984 1.737", "H -2.980 0.158 2.723", "H -0.724 -0.715 2.952", "H 1.004 -1.755 -2.765", "H -0.735 -0.583 -3.988", "H -1.322 -2.026 -2.122"], "the reactants' complex": ["F -3.062 2.083 -0.224", "Si -1.880 0.988 -0.118", "O -2.350 -0.220 -1.069", "Si -2.481 -1.860 -1.238", "O -0.559 1.719 -0.673", "Si 0.654 2.821 -0.482", "O -1.818 0.617 1.446", "Si -1.058 -0.245 2.637", "O 0.367 -0.939 0.280", "O 0.607 -2.376 0.415", "O 2.642 -0.107 1.199", "O 1.048 -0.609 -2.215", "O 3.629 0.083 -1.399", "H -3.784 -2.118 -1.896", "H -1.392 -2.373 -2.094", "H -2.461 -2.515 0.088", "H 0.088 4.188 -0.577", "H 1.291 2.638 0.842", "H 1.639 2.607 -1.562", "H -1.860 0.044 3.855", "H 0.317 0.232 2.880", "H -1.125 -1.707 2.419", "H -0.081 -2.645 1.049", "H 3.399 0.073 -0.441", "H 2.501 0.741 1.643", "H 1.717 -0.394 0.873", "H 0.734 -0.722 -1.254", "H 2.763 -0.124 -1.820", "H 0.514 0.119 -2.563"], "saddle 1": ["F 1.944 -2.736 1.285", "Si 1.063 -1.416 0.891", "O -0.128 -1.518 1.966", "Si -1.059 -0.987 3.213", "O 2.185 -0.261 1.103", "Si 2.464 1.314 0.678", "O 0.658 -1.757 -0.636", "Si 0.798 -1.556 -2.262", "O -0.246 0.650 0.235", "O -0.886 1.261 1.391", "O -0.471 2.474 -1.622", "O -2.366 -0.652 -0.628", "O -2.343 0.881 -2.969", "H -1.163 -2.132 4.157", "H -0.427 0.138 3.935", "H -2.426 -0.654 2.761", "H 3.874 1.568 1.069", "H 1.622 2.264 1.443", "H 2.338 1.529 -0.778", "H 0.919 -0.122 -2.600", "H 2.005 -2.275 -2.739", "H -0.405 -2.131 -2.903", "H -0.196 1.855 1.735", "H 0.393 2.542 -2.053", "H -0.345 1.773 -0.900", "H -2.164 -1.598 -0.642", "H -1.529 -0.205 -0.285", "H -2.434 0.238 -2.231", "H -1.676 1.513 -2.615"], "intermediate 1": ["F 0.227 -1.684 -1.612", "Si 0.435 -0.880 -0.055", "O -1.019 -0.099 -0.264", "Si -2.174 -0.128 -1.431", "O 1.856 -0.209 -0.605", "Si 2.659 -0.245 -2.040", "O 0.422 -2.357 0.711", "Si 0.177 -3.900 0.201", "O 0.776 -0.002 1.464", "O -0.242 -0.189 2.472", "O -2.128 1.751 2.089", "O 1.496 2.569 1.207", "O -0.919 3.472 0.333", "H -1.650 0.341 -2.737", "H -2.759 -1.482 -1.598", "H -3.249 0.798 -0.997", "H 3.860 0.611 -1.880", "H 1.834 0.301 -3.145", "H 3.102 -1.617 -2.389", "H -1.148 -4.065 -0.445", "H 1.237 -4.348 -0.735", "H 0.222 -4.763 1.408", "H -0.901 0.531 2.279", "H 1.666 2.921 2.094", "H -1.760 2.397 1.434", "H -0.001 3.194 0.587", "H 1.254 1.612 1.347", "H -2.255 2.264 2.901", "H -1.018 3.205 -0.594"], "saddle 2": ["F -1.664 1.369 2.295", "Si -0.716 0.882 1.066", "O -0.552 2.209 0.169", "Si -0.486 3.853 0.029", "O -1.619 -0.290 0.408", "Si -2.047 -0.902 -1.079", "O 0.892 -0.006 -0.702", "Si 1.389 1.015 -1.862", "O 0.538 0.446 2.066", "O 1.792 -0.064 1.568", "O -1.427 -2.682 2.218", "O 1.504 -2.595 -1.024", "O 1.302 -2.832 1.734", "H 0.736 4.357 0.696", "H -0.455 4.180 -1.412", "H -1.686 4.451 0.662", "H -3.487 -1.238 -0.976", "H -1.288 -2.134 -1.369", "H -1.852 0.109 -2.138", "H 2.079 2.219 -1.310", "H 0.276 1.508 -2.720", "H 2.365 0.346 -2.775", "H 1.594 -0.086 0.539", "H -1.668 -1.878 1.728", "H -0.456 -2.769 2.058", "H 1.232 -1.635 -0.964", "H 0.796 -3.025 -1.526", "H 1.550 -1.892 1.870", "H 1.359 -2.915 0.752"], "the products' complex": ["F -1.169 1.004 -2.388", "Si -1.148 0.773 -0.678", "O 0.467 1.130 -0.584", "Si 1.748 1.249 -1.601", "O -1.567 -0.829 -0.815", "Si -1.910 -1.836 -2.068", "O 0.727 -1.207 1.761", "Si 0.976 -2.462 0.711", "O -2.317 0.365 1.763", "O -1.046 0.645 1.137", "O 0.489 2.446 2.597", "O 2.699 0.651 2.376", "O -2.359 1.905 -0.461", "H 1.794 0.115 -2.556", "H 1.706 2.523 -2.362", "H 2.976 1.227 -0.768", "H -2.264 -3.154 -1.489", "H -3.061 -1.340 -2.863", "H -0.739 -2.007 -2.963", "H 2.097 -3.247 1.280", "H -0.223 -3.328 0.597", "H 1.355 -1.985 -0.642", "H 3.151 0.852 1.542", "H -0.126 1.883 2.077", "H 1.322 1.928 2.578", "H 0.009 -0.541 1.549", "H 2.063 -0.066 2.147", "H -2.877 1.082 1.404", "H -2.770 2.223 -1.278"], "intermediate 2": ["F 0.815 -2.097 -1.167", "Si 0.443 -0.463 -0.760", "O 1.782 -0.415 0.240", "Si 2.462 0.770 1.152", "O 0.612 -0.020 -2.366", "Si 1.048 -0.787 -3.750", "O 0.030 1.238 -0.369", "Si 0.029 2.512 -1.407", "O -1.402 1.770 1.820", "O -2.418 0.772 1.571", "O -0.879 -2.878 1.817", "O -1.915 -1.001 3.500", "O -1.017 -1.012 -0.144", "H 3.694 0.191 1.746", "H 1.575 1.208 2.257", "H 2.849 1.951 0.341", "H 1.041 0.233 -4.828", "H 0.090 -1.862 -4.112", "H 2.412 -1.364 -3.654", "H 1.347 2.747 -2.048", "H -1.009 2.400 -2.462", "H -0.291 3.714 -0.590", "H -2.269 0.124 2.322", "H -1.456 -3.628 1.607", "H -0.927 -2.281 1.027", "H -1.578 -1.768 2.967", "H -2.712 -1.328 3.945", "H -0.780 1.607 1.055", "H -1.572 -0.332 0.291"], "saddle 3": ["F -3.049 0.316 -1.331", "Si -1.509 -0.144 -0.910", "O -1.840 -0.417 0.670", "Si -1.736 -1.589 1.822", "O -1.429 -1.399 -1.947", "Si -0.669 -2.792 -2.375", "O -0.809 1.271 -1.295", "Si 0.452 2.206 -1.763", "O 1.456 0.744 1.390", "O 2.039 -0.086 2.437", "O 3.519 2.297 0.742", "O -0.738 1.994 2.243", "O 0.477 -0.797 -0.304", "H -1.694 -2.929 1.192", "H -0.524 -1.398 2.653", "H -2.931 -1.475 2.688", "H 0.739 -2.517 -2.754", "H -0.699 -3.769 -1.262", "H -1.391 -3.348 -3.543", "H 0.052 2.958 -2.977", "H 0.780 3.162 -0.680", "H 1.638 1.374 -2.072", "H 1.262 -0.519 2.832", "H 3.137 3.127 0.423", "H 2.726 1.727 0.970", "H 0.108 1.539 1.960", "H -1.425 1.496 1.774", "H 0.916 -0.159 0.426", "H 1.140 -0.871 -1.007"]}, "notes_on_the_results": {"doubts": ["A side branch leads to intermediate 2, with another of the molecules bound to the centre. By our calculation of a like case, in which that molecule is the etchant, breaking the named bond from there, or one like it, is easier than returning to the path. That rival reaction may well be the main one, and the barrier leaves its branch out."]}, "run_times": ["search by a learned potential (OrbMol-v2) plus a model of solvation (29 atoms): 728 s on 32 vCPUs (Intel Xeon).", "convergence of saddles, with the descents to their ends, by B3LYP-D4 in C-PCM water, in PySCF, 12 runs (29 atoms): 612 to 1,201 s each on 16 vCPUs (AMD EPYC, Intel Xeon).", "relaxation of the lowest candidates by B3LYP-D4 in C-PCM water, in PySCF, 4 runs (29 atoms): 440 to 859 s each on 16 vCPUs (AMD EPYC, Intel Xeon).", "vibrations by B3LYP-D4 in C-PCM water, in PySCF, 7 runs (29 atoms): 566 to 947 s each on 32 vCPUs (AMD EPYC, Intel Xeon).", "def2-TZVPD single points in PySCF, in four functionals in SMD water, and in ωB97M-V also in C-PCM and a vacuum, 11 runs (29 atoms): 600 to 891 s each on 8 vCPUs (AMD EPYC, Intel Xeon).", "search by a learned potential (OrbMol-v2) plus a model of solvation, 4 runs (12 to 17 atoms): 111 to 329 s each on 16 vCPUs (AMD EPYC).", "relaxation of the lowest candidates by B3LYP-D4 in C-PCM water, in PySCF, 2 runs (15 to 17 atoms): 213 to 242 s each on 8 vCPUs (AMD EPYC, Intel Xeon).", "vibrations by B3LYP-D4 in C-PCM water, in PySCF, 2 runs (15 to 17 atoms): 227 to 265 s each on 16 vCPUs (AMD EPYC).", "relaxation of the lowest candidates by B3LYP-D4 in C-PCM water, in PySCF, 4 runs (4 to 12 atoms): 17 to 139 s each on 4 vCPUs (AMD EPYC).", "vibrations by B3LYP-D4 in C-PCM water, in PySCF, 4 runs (4 to 12 atoms): 13 to 170 s each on 4 vCPUs (AMD EPYC).", "search by a learned potential (OrbMol-v2) plus a model of solvation, with no result as it stopped with an error: 42 s on 16 vCPUs (Intel Xeon).", "def2-TZVPD single points in PySCF, in four functionals in SMD water, and in ωB97M-V also in C-PCM and a vacuum, 6 runs (4 to 17 atoms): 22 to 256 s each on 4 vCPUs (AMD EPYC, Intel Xeon).", "search by a learned potential (OrbMol-v2) plus a model of solvation, 2 runs (4 to 6 atoms): 18 to 60 s each on 4 vCPUs (AMD EPYC)."]}